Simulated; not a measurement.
{"material": "amorphous Ga₀.₇Sc₀.₃O₁.₅ on GaN", "family": "amorphous insulators on GaN and silicon carbide", "design": {"channel": "GaN", "host": "Ga", "guest": "Sc", "share": 0.3, "nitrogen": 0}, "what": "one cell of amorphous Ga₀.₇Sc₀.₃O₁.₅", "formula": "Ga32Sc14O69", "method": "Quenched from the melt with the learned potential PET-MAD, which also gave the vibrations, and relaxed with its cell in r²SCAN (our DFT code). The gap with vibrations is from one snapshot, so its difference from the gap at rest is noisy. A gap is at Γ. It passes over one filled level for every 20 anions, and up to as many empty ones that are spread over fewer than ten atoms. The optical permittivity is from r²SCAN in VASP.", "check_against_measurements": {"summary": "Barriers for holes were compared with 18 photoemission values from three groups, mostly of simple oxides on GaN. A change of insulator within one group's values was 0.63 eV off, against 1.03 eV for predicting no change, but among the metal oxides alone it was hardly better than predicting no change. Barriers for electrons failed the same check (1.6 eV off, no better than no change), and oxynitrides, the interface's own dipole and the other properties are unchecked.", "properties": {"barrier for holes": {"bar": "missed, with an error in a change of 0.63 eV, where 0.5 was allowed and predicting no change gives 1.03", "least_change_taken_as_resolved": "0.65 eV"}}, "failed": {"barrier for electrons": "an error in a change of 1.63 eV, against a bar of 0.50 and 1.60 for predicting no change"}}, "known_limit": "Against 12 measured cases on GaN and SiC, ten of this method's conduction edges were within about 0.8 eV, as often high as low. MgO's was about 3 eV too low, and that of an oxide of Al and Ti 1.5 eV too high. So a change in the barrier for electrons between insulators was no better than predicting none.", "caveats": ["By our own rule, a cell is partly crystallised if its cations' strongest Bragg peak is over half a perfect crystal's. Glassy ones have 0.15 to 0.4 of it, and some lie between.", "The hybrid's gaps of these glasses can miss those of real films by about 2 eV either way. Silica's is 9.9 eV against a measured 8.9 (Afanas'ev and Stesmans, 2000), and MgO's barriers on GaN are 2.3 eV for holes and 0.1 for electrons, against a measured 1.2 and 2.8 (Supardan and colleagues, 2019)."], "quench_ps": 14.4, "partly_crystallised": false, "density_g_cm3": 4.358, "optical_permittivity_zz": 3.474, "gap_ev": {"r2scan": 3.28, "hse06": 4.371, "dielectric_dependent_pbe0": 5.479, "dielectric_dependent_pbe0_with_vibrations": 5.105}, "cations": {"Ga": {"anions_around": 4.469, "median_bond_angstrom": 1.883}, "Sc": {"anions_around": 5.5, "median_bond_angstrom": 2.086}}, "largest_force_left_ev_angstrom": 0.04, "structure_from_learned_potential": {"lattice_angstrom": [[11.507, 0.0, 0.0], [0.0, 11.507, 0.0], [0.0, 0.0, 11.507]], "sites_fractional": [["O", 0.0033, 0.0643, 0.9806], ["O", 0.1444, 0.4732, 0.1152], ["O", 0.7497, 0.0823, 0.0034], ["O", 0.3672, 0.2175, 0.9328], ["Ga", 0.7633, 0.2496, 0.0281], ["Ga", 0.4434, 0.8021, 0.8539], ["Ga", 0.7715, 0.1679, 0.7197], ["Ga", 0.9392, 0.8264, 0.1597], ["O", 0.4681, 0.3848, 0.12], ["Sc", 0.0629, 0.3218, 0.1776], ["O", 0.7308, 0.7287, 0.3512], ["Ga", 0.6555, 0.0613, 0.1389], ["Sc", 0.2706, 0.1858, 0.3301], ["O", 0.759, 0.0671, 0.262], ["Ga", 0.5929, 0.3604, 0.2237], ["Sc", 0.0849, 0.0275, 0.6937], ["Ga", 0.7891, 0.3875, 0.8239], ["O", 0.1122, 0.1705, 0.5566], ["O", 0.9799, 0.9176, 0.578], ["Ga", 0.6307, 0.5985, 0.3936], ["O", 0.576, 0.9471, 0.2334], ["Ga", 0.2227, 0.5666, 0.0071], ["O", 0.523, 0.06, 0.0277], ["Ga", 0.5978, 0.0083, 0.8947], ["O", 0.9745, 0.4489, 0.2584], ["O", 0.883, 0.4894, 0.7547], ["Ga", 0.4611, 0.2175, 0.062], ["Sc", 0.0345, 0.7447, 0.6751], ["O", 0.5328, 0.7117, 0.7651], ["O", 0.7365, 0.4286, 0.1897], ["O", 0.1306, 0.5931, 0.701], ["O", 0.8786, 0.0267, 0.7582], ["O", 0.1692, 0.1421, 0.8014], ["Ga", 0.0143, 0.2691, 0.4648], ["O", 0.2305, 0.9568, 0.6368], ["O", 0.6268, 0.2301, 0.1196], ["O", 0.1465, 0.2376, 0.0399], ["O", 0.2126, 0.3596, 0.6977], ["O", 0.397, 0.1594, 0.2022], ["Ga", 0.0101, 0.5576, 0.1431], ["Ga", 0.432, 0.0043, 0.243], ["Ga", 0.3134, 0.9452, 0.5097], ["O", 0.1755, 0.8714, 0.4054], ["Sc", 0.5139, 0.3214, 0.4926], ["O", 0.3435, 0.625, 0.1099], ["O", 0.0992, 0.8601, 0.1365], ["O", 0.3411, 0.2734, 0.4688], ["O", 0.6148, 0.282, 0.3572], ["Ga", 0.3699, 0.7822, 0.0763], ["O", 0.1177, 0.2744, 0.3364], ["Ga", 0.146, 0.0764, 0.0619], ["Ga", 0.742, 0.8998, 0.2992], ["Sc", 0.785, 0.4639, 0.5915], ["O", 0.4724, 0.9375, 0.5643], ["O", 0.7682, 0.8465, 0.1417], ["O", 0.3749, 0.1535, 0.684], ["O", 0.8655, 0.2633, 0.3878], ["O", 0.8392, 0.2348, 0.8625], ["Ga", 0.1903, 0.9164, 0.2528], ["Ga", 0.0179, 0.8554, 0.4349], ["O", 0.6125, 0.6188, 0.1016], ["Sc", 0.7235, 0.1454, 0.4174], ["O", 0.3962, 0.5109, 0.6411], ["Ga", 0.8262, 0.9634, 0.6079], ["O", 0.7476, 0.6624, 0.9395], ["O", 0.725, 0.3254, 0.6874], ["O", 0.9133, 0.2733, 0.084], ["O", 0.6291, 0.0974, 0.7619], ["Sc", 0.1328, 0.8376, 0.9507], ["O", 0.581, 0.1697, 0.5364], ["O", 0.1669, 0.0721, 0.2213], ["O", 0.545, 0.7092, 0.4874], ["Ga", 0.6664, 0.7703, 0.037], ["Ga", 0.2706, 0.5144, 0.7266], ["O", 0.4589, 0.956, 0.8139], ["O", 0.7986, 0.5248, 0.4131], ["Ga", 0.8355, 0.4002, 0.312], ["O", 0.0928, 0.6595, 0.9809], ["O", 0.5104, 0.8087, 0.0079], ["O", 0.5302, 0.5141, 0.2985], ["O", 0.9772, 0.7073, 0.4899], ["Ga", 0.9224, 0.6693, 0.9275], ["Ga", 0.4764, 0.5453, 0.1488], ["Sc", 0.2182, 0.3047, 0.8803], ["Ga", 0.7378, 0.5264, 0.051], ["Ga", 0.5114, 0.0779, 0.6459], ["Ga", 0.9886, 0.2247, 0.9453], ["O", 0.7089, 0.6004, 0.6645], ["O", 0.086, 0.8696, 0.7888], ["O", 0.3443, 0.0301, 0.3806], ["Sc", 0.3234, 0.0705, 0.8441], ["Ga", 0.8774, 0.6635, 0.3723], ["O", 0.2777, 0.4804, 0.8866], ["O", 0.3392, 0.8765, 0.199], ["Ga", 0.6059, 0.8522, 0.5259], ["O", 0.9398, 0.8225, 0.991], ["O", 0.9663, 0.3895, 0.56], ["O", 0.6991, 0.8809, 0.9017], ["O", 0.8168, 0.1208, 0.5702], ["O", 0.0478, 0.3464, 0.861], ["Ga", 0.2575, 0.2346, 0.6048], ["Sc", 0.7186, 0.7322, 0.7735], ["O", 0.919, 0.8889, 0.314], ["O", 0.8998, 0.5422, 0.0283], ["O", 0.3019, 0.7626, 0.9263], ["Sc", 0.8628, 0.97, 0.9225], ["O", 0.7088, 0.9519, 0.4511], ["O", 0.957, 0.6794, 0.2301], ["Sc", 0.5362, 0.5997, 0.6269], ["Sc", 0.0392, 0.4349, 0.7086], ["O", 0.9026, 0.721, 0.7753], ["O", 0.7128, 0.8579, 0.6494], ["O", 0.7069, 0.3955, 0.9584], ["O", 0.2417, 0.9822, 0.978], ["O", 0.6065, 0.472, 0.5159]]}, "structure_after_r2scan": {"lattice_angstrom": [[11.335, 0.023, -0.144], [0.023, 11.612, -0.108], [-0.144, -0.108, 11.478]], "sites_fractional": [["O", 0.0038, 0.0663, 0.9808], ["O", 0.1435, 0.4768, 0.1133], ["O", 0.7506, 0.0829, 0.0022], ["O", 0.3691, 0.2135, 0.9311], ["Ga", 0.7616, 0.2498, 0.0269], ["Ga", 0.4431, 0.8046, 0.8527], ["Ga", 0.7696, 0.1686, 0.7172], ["Ga", 0.94, 0.824, 0.1592], ["O", 0.465, 0.3838, 0.1183], ["Sc", 0.0646, 0.3233, 0.1768], ["O", 0.73, 0.7324, 0.3555], ["Ga", 0.6583, 0.0634, 0.1393], ["Sc", 0.2705, 0.1844, 0.3309], ["O", 0.763, 0.0687, 0.2653], ["Ga", 0.5902, 0.3633, 0.2283], ["Sc", 0.0793, 0.0282, 0.6935], ["Ga", 0.7862, 0.3866, 0.8233], ["O", 0.1087, 0.1686, 0.5556], ["O", 0.9782, 0.9191, 0.5753], ["Ga", 0.6305, 0.601, 0.3934], ["O", 0.5794, 0.9509, 0.2346], ["Ga", 0.2184, 0.566, 0.0031], ["O", 0.5238, 0.0594, 0.0283], ["Ga", 0.5997, 0.0101, 0.8945], ["O", 0.9786, 0.4492, 0.2643], ["O", 0.8816, 0.4892, 0.761], ["Ga", 0.4613, 0.2154, 0.064], ["Sc", 0.0383, 0.7438, 0.6757], ["O", 0.528, 0.7128, 0.7606], ["O", 0.7351, 0.4304, 0.1913], ["O", 0.1385, 0.5909, 0.6989], ["O", 0.8784, 0.0274, 0.7554], ["O", 0.164, 0.1437, 0.8038], ["Ga", 0.0119, 0.2692, 0.466], ["O", 0.2298, 0.9595, 0.6391], ["O", 0.629, 0.2312, 0.1229], ["O", 0.1519, 0.238, 0.044], ["O", 0.2112, 0.356, 0.7004], ["O", 0.3964, 0.159, 0.2027], ["Ga", 0.009, 0.5559, 0.152], ["Ga", 0.433, 0.0065, 0.2455], ["Ga", 0.3095, 0.9454, 0.5092], ["O", 0.1812, 0.8715, 0.4066], ["Sc", 0.5106, 0.3243, 0.5041], ["O", 0.3419, 0.6271, 0.1059], ["O", 0.1028, 0.8493, 0.1378], ["O", 0.3381, 0.2736, 0.4725], ["O", 0.6039, 0.2832, 0.3606], ["Ga", 0.3719, 0.7819, 0.0751], ["O", 0.1142, 0.2709, 0.3366], ["Ga", 0.1494, 0.0789, 0.0632], ["Ga", 0.7434, 0.9029, 0.2998], ["Sc", 0.784, 0.4634, 0.5912], ["O", 0.4712, 0.9366, 0.5629], ["O", 0.7688, 0.844, 0.1434], ["O", 0.3728, 0.1519, 0.6854], ["O", 0.8594, 0.269, 0.3903], ["O", 0.8382, 0.2356, 0.8606], ["Ga", 0.1937, 0.9139, 0.2528], ["Ga", 0.0221, 0.8559, 0.4357], ["O", 0.6109, 0.6177, 0.0966], ["Sc", 0.7189, 0.1504, 0.4173], ["O", 0.407, 0.4865, 0.6431], ["Ga", 0.8224, 0.9654, 0.6013], ["O", 0.7468, 0.6615, 0.9354], ["O", 0.721, 0.3259, 0.684], ["O", 0.9146, 0.2752, 0.0827], ["O", 0.6291, 0.0966, 0.7616], ["Sc", 0.1318, 0.8381, 0.95], ["O", 0.5779, 0.1699, 0.5378], ["O", 0.1664, 0.0671, 0.2223], ["O", 0.5418, 0.7077, 0.487], ["Ga", 0.6689, 0.769, 0.0339], ["Ga", 0.278, 0.5061, 0.7253], ["O", 0.4586, 0.9559, 0.813], ["O", 0.8005, 0.5297, 0.4151], ["Ga", 0.8369, 0.4043, 0.3144], ["O", 0.0931, 0.6597, 0.9629], ["O", 0.5124, 0.8093, 0.0073], ["O", 0.5295, 0.5182, 0.2945], ["O", 0.9855, 0.7092, 0.4907], ["Ga", 0.923, 0.6654, 0.9251], ["Ga", 0.4751, 0.544, 0.1435], ["Sc", 0.2218, 0.3043, 0.883], ["Ga", 0.7367, 0.5254, 0.0508], ["Ga", 0.5096, 0.0774, 0.6439], ["Ga", 0.9905, 0.2244, 0.9433], ["O", 0.7064, 0.5987, 0.6656], ["O", 0.0841, 0.8735, 0.7883], ["O", 0.3452, 0.0322, 0.3827], ["Sc", 0.3196, 0.0666, 0.8417], ["Ga", 0.8782, 0.6659, 0.3753], ["O", 0.2815, 0.4781, 0.8871], ["O", 0.3439, 0.8761, 0.1999], ["Ga", 0.6045, 0.8503, 0.5228], ["O", 0.9381, 0.8219, 0.9895], ["O", 0.9659, 0.3897, 0.5642], ["O", 0.7, 0.8808, 0.8996], ["O", 0.818, 0.1236, 0.5688], ["O", 0.0487, 0.3479, 0.866], ["Ga", 0.2551, 0.2324, 0.6055], ["Sc", 0.7186, 0.7342, 0.7707], ["O", 0.9221, 0.8903, 0.3137], ["O", 0.8996, 0.5448, 0.0325], ["O", 0.3016, 0.7661, 0.9238], ["Sc", 0.8649, 0.969, 0.9185], ["O", 0.708, 0.9532, 0.4529], ["O", 0.9567, 0.6802, 0.2339], ["Sc", 0.5335, 0.5976, 0.6248], ["Sc", 0.0406, 0.4375, 0.7147], ["O", 0.9046, 0.7184, 0.7723], ["O", 0.7146, 0.8564, 0.6467], ["O", 0.7052, 0.3942, 0.9579], ["O", 0.2418, 0.9829, 0.9785], ["O", 0.6074, 0.4741, 0.5109]]}, "run_times": ["r²SCAN and HSE06 on the channel's crystal in our DFT code (4 atoms): 11 s on 16 vCPUs (Intel Xeon).", "melt, quench and vibrations of the glass with PET-MAD, 6 runs (115 atoms): 1,073 to 2,518 s each on 4 vCPUs (AMD EPYC, Intel Xeon).", "r²SCAN relaxation of the glass in our DFT code, 6 runs (115 atoms): 68 to 419 s each on 16 vCPUs (AMD EPYC, Intel Xeon).", "levels of the glass in our DFT code, once with HSE06 and twice with dielectric-dependent PBE0, 6 runs (115 atoms): 384 to 700 s each on 16 vCPUs (AMD EPYC, Intel Xeon).", "melt and quench of the insulator on the channel with PET-MAD, 10 runs (302 atoms): 812 to 4,090 s each on 16 vCPUs (AMD EPYC, Intel Xeon).", "r²SCAN relaxation of the stack in our DFT code, 10 runs (392 atoms): 371 to 760 s each on 16 vCPUs (AMD EPYC)."]}